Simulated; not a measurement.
{"formula": "Sr3AlSb3", "space_group": "Cmce", "property": "point defect", "of": {"defect": "Sb on Al's site"}, "method": {"name": "HSE06 supercell at one k-point, with the atoms held where r²SCAN+rVV10 left them after a search in PBEsol, and corrected for its size", "program": "VASP 6.6.1, with our DFT code for the band gap and the permittivities, and pydefect 0.10.1 for the correction", "known_error": "This sort of defect wasn't checked systematically, but donors' levels deeper than 0.1 eV were 0.3 eV from measured ones on average, and anion vacancies' 0.5 eV."}, "notes": ["Charges from +2 to −2 were calculated, in a supercell of 56 atoms whose images lie 10.8 Å apart. There, at one k-point, VASP relaxed 16 defect structures with PBEsol, and then, with r²SCAN+rVV10, the best at each charge that the defect held. A relaxation stops, often at its first step in the second functional, once it is predicted to gain under 4 meV more in the first or 8 meV in the second, and that gain is counted. One that runs out of steps may have up to 50 meV left. The size correction (after Kumagai and Oba) uses a static permittivity of 15.0 to 16.7 by axis.", "Only the nearest neighbours are listed, so longer bonds may be left out.", "The remaining notes are on the crystal's structure and ground state.", "Without spin–orbit coupling, a narrow gap in r²SCAN+rVV10 of a compound of Sb, Te, Hg or Tl can be too wide as well as too narrow.", "With spin–orbit coupling a gap in r²SCAN+rVV10 is usually too narrow, so it needn't be nearer the real one than the gap without."], "caution": "The crystal's structure or ground state is in some doubt; see the notes after the results.", "structure": {"cell": {"a": 20.421, "b": 6.906, "c": 13.524}, "sites": [["Sr", "8f", 0, 0.1888, 0.1466], ["Sr", "16g", 0.1758, 0.1968, 0.8703], ["Al", "8d", 0.4138, 0, 0], ["Sb", "8f", 0, 0.2125, 0.3929], ["Sb", "16g", 0.1605, 0.2115, 0.6223]], "relaxed_in": "r²SCAN+rVV10", "starting_structure": "a calculated one from the Materials Project"}, "values": {"host_band_gap_eV": 1.02, "stable_charges": [2, 1, 0, -1, -2], "transition_levels": [{"charges": "+2/+1", "above_valence_band_eV": 0.15, "below_conduction_band_eV": 0.87}, {"charges": "+1/0", "above_valence_band_eV": 0.42, "below_conduction_band_eV": 0.6}, {"charges": "0/-1", "above_valence_band_eV": 0.94, "below_conduction_band_eV": 0.08}, {"charges": "-1/-2", "above_valence_band_eV": 1.0, "below_conduction_band_eV": 0.03}]}, "ground_state": {"method": "r²SCAN+rVV10", "program": "our DFT code", "energy_above_hull_meV_per_atom": 0, "magnetic_order": "none"}, "notes_on_the_results": {"notes": ["VASP then ran HSE06 on five of the defect's structures and on the perfect cell, with the atoms held. Those are the states that were stable in r²SCAN or might become so, and the hybrid hasn't tested any other charge. The valence-band top is the perfect cell's highest level, moved by r²SCAN's step from its k-point to the true top, and the gap of 1.0 eV is HSE06's by our DFT code. These values leave out spin–orbit coupling, which narrows the ground state's gap by 0.18 eV.", "As the Fermi level rises through the gap, the defect's charge goes from +2 to +1, then 0, then −1, then −2. (+2/+1) lies 0.15 eV above the valence-band top and 0.87 eV below the conduction-band bottom. (+1/0) lies 0.42 eV above the valence-band top and 0.60 eV below the conduction-band bottom. (0/−1) lies 0.94 eV above the valence-band top and 0.08 eV below the conduction-band bottom. (−1/−2) lies 1.00 eV above the valence-band top and 0.03 eV below the conduction-band bottom.", "Counting from the valence-band top, the study from r²SCAN+rVV10's energies, in the same gap, has (+2/+1) at 0.07 eV; (+1/0) at 0.36 eV; (0/−1) at 0.89 eV; (−1/−2) at 1.02 eV.", "At a charge of +2, it has 4 Sb at 2.78 to 2.85 Å and 2 Sr at 3.37 Å, where Al had 4 Sb at 2.68 to 2.71 Å and 2 Sr at 3.29 Å. At a charge of +1, with one unpaired electron and 75% of the atoms' spin on five Sb, it has 4 Sb at 2.82 to 2.91 Å and 2 Sr at 3.35 Å, where Al had 4 Sb at 2.68 to 2.71 Å and 2 Sr at 3.29 Å. At a charge of 0, it has 4 Sb at 2.86 to 2.97 Å and 4 Sr at 3.33 to 3.45 Å, where Al had 4 Sb at 2.68 to 2.71 Å and 4 Sr at 3.29 to 3.41 Å. At a charge of −1, with one unpaired electron and 39% of the atoms' spin on one Sb, it has 4 Sb at 2.84 to 3.37 Å and 3 Sr at 3.12 to 3.39 Å, where Al had 4 Sb at 2.68 to 2.71 Å and 3 Sr at 3.29 to 3.41 Å, and lies 0.4 Å off the site. At a charge of −2, it has 3 Sb at 2.87 to 2.97 Å and 3 Sr at 2.99 to 3.42 Å, where Al had 4 Sb at 2.68 to 2.71 Å and 2 Sr at 3.29 to 3.41 Å, and lies 0.8 Å off the site.", "So near the valence-band top, and at so high a charge, (+2/+1) may not lie in the gap at all, given the error of the correction for the cell's size. So near the conduction-band bottom, and at so high a charge, (−1/−2) may not lie in the gap at all, given the error of the correction for the cell's size.", "The charge −1 is stable by only 0.03 eV, which is within this method's error, so it may not be stable at all. The level (0/−1) lies so near the conduction-band bottom that the charge −1 may not be stable. The level (−1/−2) lies so near the conduction-band bottom that the charge −2 may not be stable.", "The remaining notes are on the crystal's structure and ground state.", "The ground state's band edges weren't searched for again with spin–orbit coupling, so its gap with that may be too wide."]}, "run_times": {"this_property": ["Our DFT code, r²SCAN single point (28 atoms, 12 k-points): 20 s on 4 vCPUs (Intel Xeon).", "Our DFT code, r²SCAN single point (28 atoms, 48 k-points): 72 s on 16 vCPUs (Intel Xeon).", "Our DFT code, r²SCAN single point with band energies, 3 runs (28 atoms): from 20 s (45 k-points, bands at 4 k-points) to 64 s (45 k-points, bands at 49 k-points) on 16 vCPUs (Intel Xeon), summing to 1.9 min.", "Our DFT code, HSE06 single point (28 atoms, 6 k-points): 78 s on 32 vCPUs (Intel Xeon).", "Our DFT code, r²SCAN DFPT Γ-point phonons, permittivity and Born charges with their ground state (28 atoms, 45 k-points, 128-point k-mesh for the field's response in a reduced basis): 33 min on 32 vCPUs (Intel Xeon).", "pydefect, finite-size charge corrections, 19 runs: 2 to 3 s each on 4 vCPUs (AMD EPYC), summing to 47 s.", "Its runs, timed or not, include those on the perfect crystal, and the semilocal search for the defect's structures."]}}